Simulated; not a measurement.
{"material": "amorphous AlTaO₄ on 4H-SiC", "family": "amorphous insulators on GaN and silicon carbide", "design": {"channel": "4H-SiC", "host": "Al", "guest": "Ta", "share": 0.5, "nitrogen": 0}, "what": "one periodic stack of amorphous AlTaO₄ and 4H-SiC(0001), with two interfaces", "formula": "Al17Ta17C120H24O80Si120", "method": "Quenched from the melt with the learned potential PET-MAD, and partly relaxed in r²SCAN with the channel's inner planes held. The barriers use this stack's line-up, HSE06 edges for the channel, and dielectric-dependent PBE0 edges for the vibrating glass. The channel is two mirrored halves, whose backs are capped with hydrogen and face each other across a gap.", "check_against_measurements": {"summary": "Barriers for holes were compared with 18 photoemission values from three groups, mostly of simple oxides on GaN. A change of insulator within one group's values was 0.63 eV off, against 1.03 eV for predicting no change, but among the metal oxides alone it was hardly better than predicting no change. Barriers for electrons failed the same check (1.6 eV off, no better than no change), and oxynitrides, the interface's own dipole and the other properties are unchecked.", "properties": {"barrier for holes": {"bar": "missed, with an error in a change of 0.63 eV, where 0.5 was allowed and predicting no change gives 1.03", "least_change_taken_as_resolved": "0.65 eV"}}, "failed": {"barrier for electrons": "an error in a change of 1.63 eV, against a bar of 0.50 and 1.60 for predicting no change"}}, "known_limit": "Against 12 measured cases on GaN and SiC, ten of this method's conduction edges were within about 0.8 eV, as often high as low. MgO's was about 3 eV too low, and that of an oxide of Al and Ti 1.5 eV too high. So a change in the barrier for electrons between insulators was no better than predicting none.", "caveats": ["By our own rule, a cell is partly crystallised if its cations' strongest Bragg peak is over half a perfect crystal's. Glassy ones have 0.15 to 0.4 of it, and some lie between.", "The hybrid's gaps of these glasses can miss those of real films by about 2 eV either way. Silica's is 9.9 eV against a measured 8.9 (Afanas'ev and Stesmans, 2000), and MgO's barriers on GaN are 2.3 eV for holes and 0.1 for electrons, against a measured 1.2 and 2.8 (Supardan and colleagues, 2019)."], "against_photoemission": "This very pair wasn't compared. In the check's Al₂O₃ on 4H-SiC, the insulator's conduction edge over the channel's valence edge is 0.82 eV below one group's measured value, and the barrier for holes is 0.71 eV above one group's measured value. In the check's Al₂Hf₂O₇ on 4H-SiC, the insulator's conduction edge over the channel's valence edge is 0.24 eV below one group's measured value, and the barrier for holes is 1.01 eV above one group's measured value. This design may miss by another amount.", "quench_ps": 13.8, "partly_crystallised": false, "strongest_bragg_peak_of_the_cations": 0.272, "barriers_ev": {"electrons": 0.723, "holes": 2.501}, "r2scan_gap_at_one_k_point_ev": 2.088, "largest_force_left_ev_angstrom": 0.038, "structure_from_learned_potential": {"lattice_angstrom": [[9.228, 5.328, 0.0], [-9.228, 5.328, 0.0], [0.0, 0.0, 44.458]], "sites_fractional": [["Si", 0.9912, 0.496, 0.617], ["Si", 0.1676, 0.8415, 0.6158], ["Si", 0.998, 0.0033, 0.6153], ["Si", 0.1628, 0.3421, 0.6179], ["Si", 0.3306, 0.6692, 0.6166], ["Si", 0.3327, 0.1744, 0.6144], ["Si", 0.4978, 0.5051, 0.6149], ["Si", 0.66, 0.8384, 0.6163], ["Si", 0.4959, 0.0038, 0.6156], ["Si", 0.6647, 0.3433, 0.6177], ["Si", 0.8359, 0.6718, 0.6175], ["Si", 0.8299, 0.1655, 0.6171], ["C", 0.1613, 0.6671, 0.6041], ["C", 0.3326, 0.0063, 0.6009], ["C", 0.1643, 0.1739, 0.6029], ["C", 0.3301, 0.5033, 0.6021], ["C", 0.4935, 0.836, 0.6016], ["C", 0.5003, 0.3392, 0.6015], ["C", 0.6672, 0.6724, 0.6034], ["C", 0.8303, 0.0018, 0.602], ["C", 0.6656, 0.1726, 0.604], ["C", 0.8311, 0.5034, 0.6022], ["C", 0.9995, 0.8374, 0.6021], ["C", 0.995, 0.3331, 0.6026], ["Si", 0.1655, 0.6665, 0.5604], ["Si", 0.3333, 0.0009, 0.5592], ["Si", 0.1661, 0.1683, 0.56], ["Si", 0.3325, 0.5003, 0.5597], ["Si", 0.4985, 0.8335, 0.5596], ["Si", 0.5007, 0.3343, 0.5594], ["Si", 0.6672, 0.6679, 0.5603], ["Si", 0.8328, 0.0003, 0.5597], ["Si", 0.6668, 0.1682, 0.5604], ["Si", 0.8328, 0.5003, 0.5599], ["Si", 0.9997, 0.8337, 0.5598], ["Si", 0.999, 0.333, 0.56], ["C", 0.1667, 0.5, 0.5457], ["C", 0.3333, 0.8333, 0.5457], ["C", 0.1667, 1.0, 0.5457], ["C", 0.3333, 0.3333, 0.5457], ["C", 0.5, 0.6667, 0.5457], ["C", 0.5, 0.1667, 0.5457], ["C", 0.6667, 0.5, 0.5457], ["C", 0.8333, 0.8333, 0.5457], ["C", 0.6667, 1.0, 0.5457], ["C", 0.8333, 0.3333, 0.5457], ["C", 0.0, 0.6667, 0.5457], ["C", 0.0, 0.1667, 0.5457], ["Si", 0.1667, 0.5, 0.5031], ["Si", 0.3333, 0.8333, 0.5031], ["Si", 0.1667, 1.0, 0.5031], ["Si", 0.3333, 0.3333, 0.5031], ["Si", 0.5, 0.6667, 0.5031], ["Si", 0.5, 0.1667, 0.5031], ["Si", 0.6667, 0.5, 0.5031], ["Si", 0.8333, 0.8333, 0.5031], ["Si", 0.6667, 1.0, 0.5031], ["Si", 0.8333, 0.3333, 0.5031], ["Si", 0.0, 0.6667, 0.5031], ["Si", 0.0, 0.1667, 0.5031], ["C", 0.1667, 0.6667, 0.489], ["C", 0.3333, 0.0, 0.489], ["C", 0.1667, 0.1667, 0.489], ["C", 0.3333, 0.5, 0.489], ["C", 0.5, 0.8333, 0.489], ["C", 0.5, 0.3333, 0.489], ["C", 0.6667, 0.6667, 0.489], ["C", 0.8333, 0.0, 0.489], ["C", 0.6667, 0.1667, 0.489], ["C", 0.8333, 0.5, 0.489], ["C", 0.0, 0.8333, 0.489], ["C", 0.0, 0.3333, 0.489], ["Si", 0.1667, 0.6667, 0.4465], ["Si", 0.3333, 0.0, 0.4465], ["Si", 0.1667, 0.1667, 0.4465], ["Si", 0.3333, 0.5, 0.4465], ["Si", 0.5, 0.8333, 0.4465], ["Si", 0.5, 0.3333, 0.4465], ["Si", 0.6667, 0.6667, 0.4465], ["Si", 0.8333, 0.0, 0.4465], ["Si", 0.6667, 0.1667, 0.4465], ["Si", 0.8333, 0.5, 0.4465], ["Si", 0.0, 0.8333, 0.4465], ["Si", 0.0, 0.3333, 0.4465], ["C", 1.0, 0.5, 0.4325], ["C", 0.1667, 0.8333, 0.4325], ["C", 0.0, 0.0, 0.4325], ["C", 0.1667, 0.3333, 0.4325], ["C", 0.3333, 0.6667, 0.4325], ["C", 0.3333, 0.1667, 0.4325], ["C", 0.5, 0.5, 0.4325], ["C", 0.6667, 0.8333, 0.4325], ["C", 0.5, 1.0, 0.4325], ["C", 0.6667, 0.3333, 0.4325], ["C", 0.8333, 0.6667, 0.4325], ["C", 0.8333, 0.1667, 0.4325], ["Si", 1.0, 0.5, 0.3899], ["Si", 0.1667, 0.8333, 0.3899], ["Si", 0.0, 0.0, 0.3899], ["Si", 0.1667, 0.3333, 0.3899], ["Si", 0.3333, 0.6667, 0.3899], ["Si", 0.3333, 0.1667, 0.3899], ["Si", 0.5, 0.5, 0.3899], ["Si", 0.6667, 0.8333, 0.3899], ["Si", 0.5, 1.0, 0.3899], ["Si", 0.6667, 0.3333, 0.3899], ["Si", 0.8333, 0.6667, 0.3899], ["Si", 0.8333, 0.1667, 0.3899], ["C", 0.1667, 0.6667, 0.3757], ["C", 0.3333, 0.0, 0.3757], ["C", 0.1667, 0.1667, 0.3757], ["C", 0.3333, 0.5, 0.3757], ["C", 0.5, 0.8333, 0.3757], ["C", 0.5, 0.3333, 0.3757], ["C", 0.6667, 0.6667, 0.3757], ["C", 0.8333, 0.0, 0.3757], ["C", 0.6667, 0.1667, 0.3757], ["C", 0.8333, 0.5, 0.3757], ["C", 0.0, 0.8333, 0.3757], ["C", 0.0, 0.3333, 0.3757], ["H", 0.1667, 0.6667, 0.3516], ["H", 0.3333, 0.0, 0.3516], ["H", 0.1667, 0.1667, 0.3516], ["H", 0.3333, 0.5, 0.3516], ["H", 0.5, 0.8333, 0.3516], ["H", 0.5, 0.3333, 0.3516], ["H", 0.6667, 0.6667, 0.3516], ["H", 0.8333, 0.0, 0.3516], ["H", 0.6667, 0.1667, 0.3516], ["H", 0.8333, 0.5, 0.3516], ["H", 0.0, 0.8333, 0.3516], ["H", 0.0, 0.3333, 0.3516], ["Si", 0.9981, 0.4984, 0.998], ["Si", 0.1696, 0.8342, 0.0004], ["Si", 0.0022, 0.9966, 0.0015], ["Si", 0.1671, 0.3307, 0.0005], ["Si", 0.3348, 0.6682, 0.0006], ["Si", 0.335, 0.1688, 0.9983], ["Si", 0.5013, 0.503, 0.9981], ["Si", 0.6686, 0.8385, 0.0004], ["Si", 0.5025, 0.0006, 0.0005], ["Si", 0.6655, 0.331, 0.9991], ["Si", 0.8378, 0.6706, 0.9985], ["Si", 0.8364, 0.1691, 0.9988], ["C", 0.1662, 0.6645, 0.0133], ["C", 0.3365, 0.004, 0.0134], ["C", 0.1694, 0.166, 0.0141], ["C", 0.3342, 0.5002, 0.0132], ["C", 0.4999, 0.8335, 0.0151], ["C", 0.4995, 0.3351, 0.0129], ["C", 0.6681, 0.6684, 0.0126], ["C", 0.837, 0.0024, 0.0139], ["C", 0.6689, 0.1666, 0.0139], ["C", 0.833, 0.5, 0.0126], ["C", 0.0019, 0.8322, 0.0154], ["C", 0.0024, 0.3355, 0.0138], ["Si", 0.1661, 0.6658, 0.0563], ["Si", 0.334, 0.0013, 0.0563], ["Si", 0.1676, 0.1664, 0.0567], ["Si", 0.3337, 0.5002, 0.0563], ["Si", 0.4999, 0.8334, 0.057], ["Si", 0.4996, 0.3336, 0.056], ["Si", 0.6669, 0.6667, 0.0559], ["Si", 0.8338, 0.0005, 0.0565], ["Si", 0.6673, 0.1667, 0.0564], ["Si", 0.8335, 0.5001, 0.0558], ["Si", 0.9999, 0.8327, 0.057], ["Si", 0.0002, 0.334, 0.0563], ["C", 0.1667, 0.5, 0.0707], ["C", 0.3333, 0.8333, 0.0707], ["C", 0.1667, 1.0, 0.0707], ["C", 0.3333, 0.3333, 0.0707], ["C", 0.5, 0.6667, 0.0707], ["C", 0.5, 0.1667, 0.0707], ["C", 0.6667, 0.5, 0.0707], ["C", 0.8333, 0.8333, 0.0707], ["C", 0.6667, 1.0, 0.0707], ["C", 0.8333, 0.3333, 0.0707], ["C", 0.0, 0.6667, 0.0707], ["C", 0.0, 0.1667, 0.0707], ["Si", 0.1667, 0.5, 0.1133], ["Si", 0.3333, 0.8333, 0.1133], ["Si", 0.1667, 1.0, 0.1133], ["Si", 0.3333, 0.3333, 0.1133], ["Si", 0.5, 0.6667, 0.1133], ["Si", 0.5, 0.1667, 0.1133], ["Si", 0.6667, 0.5, 0.1133], ["Si", 0.8333, 0.8333, 0.1133], ["Si", 0.6667, 1.0, 0.1133], ["Si", 0.8333, 0.3333, 0.1133], ["Si", 0.0, 0.6667, 0.1133], ["Si", 0.0, 0.1667, 0.1133], ["C", 0.1667, 0.6667, 0.1275], ["C", 0.3333, 0.0, 0.1275], ["C", 0.1667, 0.1667, 0.1275], ["C", 0.3333, 0.5, 0.1275], ["C", 0.5, 0.8333, 0.1275], ["C", 0.5, 0.3333, 0.1275], ["C", 0.6667, 0.6667, 0.1275], ["C", 0.8333, 0.0, 0.1275], ["C", 0.6667, 0.1667, 0.1275], ["C", 0.8333, 0.5, 0.1275], ["C", 0.0, 0.8333, 0.1275], ["C", 0.0, 0.3333, 0.1275], ["Si", 0.1667, 0.6667, 0.1699], ["Si", 0.3333, 0.0, 0.1699], ["Si", 0.1667, 0.1667, 0.1699], ["Si", 0.3333, 0.5, 0.1699], ["Si", 0.5, 0.8333, 0.1699], ["Si", 0.5, 0.3333, 0.1699], ["Si", 0.6667, 0.6667, 0.1699], ["Si", 0.8333, 0.0, 0.1699], ["Si", 0.6667, 0.1667, 0.1699], ["Si", 0.8333, 0.5, 0.1699], ["Si", 0.0, 0.8333, 0.1699], ["Si", 0.0, 0.3333, 0.1699], ["C", 1.0, 0.5, 0.1839], ["C", 0.1667, 0.8333, 0.1839], ["C", 0.0, 0.0, 0.1839], ["C", 0.1667, 0.3333, 0.1839], ["C", 0.3333, 0.6667, 0.1839], ["C", 0.3333, 0.1667, 0.1839], ["C", 0.5, 0.5, 0.1839], ["C", 0.6667, 0.8333, 0.1839], ["C", 0.5, 1.0, 0.1839], ["C", 0.6667, 0.3333, 0.1839], ["C", 0.8333, 0.6667, 0.1839], ["C", 0.8333, 0.1667, 0.1839], ["Si", 1.0, 0.5, 0.2265], ["Si", 0.1667, 0.8333, 0.2265], ["Si", 0.0, 0.0, 0.2265], ["Si", 0.1667, 0.3333, 0.2265], ["Si", 0.3333, 0.6667, 0.2265], ["Si", 0.3333, 0.1667, 0.2265], ["Si", 0.5, 0.5, 0.2265], ["Si", 0.6667, 0.8333, 0.2265], ["Si", 0.5, 1.0, 0.2265], ["Si", 0.6667, 0.3333, 0.2265], ["Si", 0.8333, 0.6667, 0.2265], ["Si", 0.8333, 0.1667, 0.2265], ["C", 0.1667, 0.6667, 0.2407], ["C", 0.3333, 0.0, 0.2407], ["C", 0.1667, 0.1667, 0.2407], ["C", 0.3333, 0.5, 0.2407], ["C", 0.5, 0.8333, 0.2407], ["C", 0.5, 0.3333, 0.2407], ["C", 0.6667, 0.6667, 0.2407], ["C", 0.8333, 0.0, 0.2407], ["C", 0.6667, 0.1667, 0.2407], ["C", 0.8333, 0.5, 0.2407], ["C", 0.0, 0.8333, 0.2407], ["C", 0.0, 0.3333, 0.2407], ["H", 0.1667, 0.6667, 0.2648], ["H", 0.3333, 0.0, 0.2648], ["H", 0.1667, 0.1667, 0.2648], ["H", 0.3333, 0.5, 0.2648], ["H", 0.5, 0.8333, 0.2648], ["H", 0.5, 0.3333, 0.2648], ["H", 0.6667, 0.6667, 0.2648], ["H", 0.8333, 0.0, 0.2648], ["H", 0.6667, 0.1667, 0.2648], ["H", 0.8333, 0.5, 0.2648], ["H", 0.0, 0.8333, 0.2648], ["H", 0.0, 0.3333, 0.2648], ["O", 0.0295, 0.1985, 0.7002], ["O", 0.5253, 0.12, 0.9113], ["Ta", 0.3408, 0.0224, 0.6774], ["O", 0.5524, 0.2679, 0.8618], ["Ta", 0.6931, 0.4557, 0.8683], ["O", 0.3499, 0.4055, 0.7011], ["O", 0.985, 0.0098, 0.7908], ["Al", 0.5018, 0.9734, 0.8065], ["O", 0.6678, 0.3774, 0.6552], ["O", 0.6637, 0.166, 0.7961], ["Ta", 0.4945, 0.5231, 0.918], ["O", 0.876, 0.3798, 0.7594], ["O", 0.5664, 0.7233, 0.9169], ["O", 0.1496, 0.3664, 0.6544], ["Ta", 0.1785, 0.0338, 0.8055], ["O", 0.794, 0.9239, 0.698], ["O", 0.3311, 0.7812, 0.8158], ["O", 0.8242, 0.6065, 0.7713], ["O", 0.7502, 0.0758, 0.8928], ["Al", 0.025, 0.5303, 0.7369], ["Al", 0.4193, 0.0908, 0.7656], ["O", 0.0444, 0.4239, 0.9106], ["O", 0.1269, 0.9934, 0.8477], ["O", 0.0323, 0.176, 0.9193], ["Ta", 0.7403, 0.8025, 0.8531], ["O", 0.8836, 0.9055, 0.8854], ["Al", 0.0194, 0.1661, 0.8251], ["O", 0.4921, 0.5049, 0.9609], ["O", 0.4042, 0.6961, 0.7145], ["Ta", 0.9909, 0.015, 0.6937], ["O", 0.1691, 0.8347, 0.9644], ["O", 0.3278, 0.6581, 0.6536], ["O", 0.4058, 0.8266, 0.9027], ["O", 0.5508, 0.771, 0.8556], ["Ta", 0.8304, 0.3322, 0.8107], ["O", 0.1095, 0.484, 0.7043], ["Al", 0.9622, 0.5285, 0.9221], ["O", 0.2402, 0.564, 0.8623], ["O", 0.83, 0.1558, 0.6548], ["Ta", 0.3596, 0.7622, 0.8617], ["O", 0.4879, 0.4974, 0.6515], ["O", 0.5457, 0.379, 0.913], ["O", 0.6595, 0.8562, 0.9643], ["Ta", 0.6245, 0.1339, 0.876], ["O", 0.0201, 0.9891, 0.9646], ["Al", 0.5099, 0.233, 0.9375], ["O", 0.3467, 0.187, 0.6512], ["Ta", 0.1617, 0.6888, 0.7904], ["O", 0.6076, 0.8895, 0.7988], ["Ta", 0.0633, 0.8549, 0.8793], ["O", 0.1092, 0.7275, 0.749], ["Al", 0.9772, 0.3139, 0.6793], ["O", 0.7603, 0.745, 0.8129], ["O", 0.3794, 0.0647, 0.8049], ["O", 0.826, 0.2812, 0.7038], ["Ta", 0.2963, 0.5445, 0.6888], ["O", 0.7443, 0.474, 0.8257], ["O", 0.4332, 0.9286, 0.7641], ["Al", 0.8794, 0.6589, 0.8127], ["O", 0.5087, 0.9877, 0.8484], ["O", 0.8508, 0.1841, 0.9627], ["Ta", 0.7763, 0.9151, 0.7831], ["O", 0.6405, 0.8548, 0.6514], ["O", 0.3081, 0.4258, 0.904], ["O", 0.84, 0.9979, 0.836], ["O", 0.0115, 0.7095, 0.9139], ["O", 0.2013, 0.2142, 0.8132], ["Al", 0.4476, 0.8697, 0.7278], ["Al", 0.844, 0.5178, 0.6738], ["O", 0.7958, 0.0664, 0.7562], ["O", 0.5725, 0.2156, 0.7467], ["O", 0.2358, 0.0374, 0.7588], ["O", 0.0001, 0.0036, 0.6519], ["O", 0.3325, 0.1769, 0.9588], ["O", 0.1269, 0.9821, 0.9154], ["O", 0.602, 0.0088, 0.7098], ["Al", 0.1471, 0.1328, 0.9408], ["O", 0.3496, 0.6816, 0.9628], ["Al", 0.9203, 0.0903, 0.888], ["O", 0.1935, 0.8739, 0.6517], ["Al", 0.6948, 0.9904, 0.6784], ["O", 0.162, 0.5496, 0.7662], ["O", 0.9049, 0.5693, 0.7114], ["Al", 0.025, 0.8292, 0.945], ["O", 0.6484, 0.3154, 0.9632], ["O", 0.9923, 0.4814, 0.9604], ["O", 0.6247, 0.5886, 0.8765], ["O", 0.9595, 0.4642, 0.6542], ["Al", 0.1534, 0.4005, 0.8834], ["Al", 0.0077, 0.3048, 0.9429], ["O", 0.1799, 0.0236, 0.6996], ["O", 0.4894, 0.0119, 0.6528], ["Ta", 0.7986, 0.6646, 0.7354], ["Ta", 0.4981, 0.3802, 0.6839], ["O", 0.4985, 0.9877, 0.9634], ["O", 0.7133, 0.7697, 0.7524], ["O", 0.3082, 0.8937, 0.7109], ["O", 0.9639, 0.2742, 0.8065], ["O", 0.9926, 0.5541, 0.811], ["O", 0.8926, 0.7098, 0.8552], ["O", 0.4689, 0.2026, 0.6977], ["O", 0.9653, 0.8495, 0.7247], ["O", 0.8604, 0.6921, 0.9623], ["Ta", 0.7388, 0.1996, 0.7408], ["Ta", 0.496, 0.8318, 0.9403], ["O", 0.0482, 0.2341, 0.8632], ["O", 0.8548, 0.6656, 0.6537], ["O", 0.8112, 0.4468, 0.8978], ["O", 0.1586, 0.3092, 0.9634], ["O", 0.7921, 0.2766, 0.8512], ["Al", 0.1532, 0.8969, 0.7316], ["O", 0.6464, 0.5244, 0.7076], ["O", 0.0675, 0.8116, 0.8017], ["O", 0.2021, 0.807, 0.8667]]}, "structure_after_r2scan": {"lattice_angstrom": [[9.228, 5.328, 0.0], [-9.228, 5.328, 0.0], [0.0, 0.0, 44.458]], "sites_fractional": [["Si", 0.9916, 0.4932, 0.6171], ["Si", 0.1669, 0.8378, 0.6159], ["Si", 0.9978, 0.0, 0.6154], ["Si", 0.1627, 0.3383, 0.6175], ["Si", 0.3304, 0.6664, 0.6165], ["Si", 0.3325, 0.1709, 0.6149], ["Si", 0.4962, 0.5022, 0.6157], ["Si", 0.6603, 0.8351, 0.6164], ["Si", 0.4962, 0.0006, 0.6155], ["Si", 0.6647, 0.3399, 0.6174], ["Si", 0.8356, 0.6683, 0.6179], ["Si", 0.8301, 0.1624, 0.6171], ["C", 0.1612, 0.6646, 0.6041], ["C", 0.3324, 0.0035, 0.6012], ["C", 0.1646, 0.1707, 0.6031], ["C", 0.33, 0.5008, 0.6021], ["C", 0.4941, 0.8334, 0.6017], ["C", 0.4994, 0.3368, 0.602], ["C", 0.6664, 0.6688, 0.6039], ["C", 0.8304, 0.999, 0.602], ["C", 0.6656, 0.1698, 0.6041], ["C", 0.8312, 0.5007, 0.6023], ["C", 0.999, 0.8344, 0.6023], ["C", 0.995, 0.3305, 0.6026], ["Si", 0.1653, 0.6659, 0.5604], ["Si", 0.3332, 0.0005, 0.5593], ["Si", 0.1663, 0.1678, 0.56], ["Si", 0.3325, 0.4999, 0.5598], ["Si", 0.4985, 0.833, 0.5596], ["Si", 0.5005, 0.334, 0.5596], ["Si", 0.667, 0.6672, 0.5605], ["Si", 0.8328, 0.9998, 0.5598], ["Si", 0.6669, 0.1677, 0.5604], ["Si", 0.8329, 0.4999, 0.5599], ["Si", 0.9995, 0.833, 0.5599], ["Si", 0.9989, 0.3325, 0.56], ["C", 0.1667, 0.5, 0.5457], ["C", 0.3333, 0.8333, 0.5457], ["C", 0.1667, 1.0, 0.5457], ["C", 0.3333, 0.3333, 0.5457], ["C", 0.5, 0.6667, 0.5457], ["C", 0.5, 0.1667, 0.5457], ["C", 0.6667, 0.5, 0.5457], ["C", 0.8333, 0.8333, 0.5457], ["C", 0.6667, 1.0, 0.5457], ["C", 0.8333, 0.3333, 0.5457], ["C", 0.0, 0.6667, 0.5457], ["C", 0.0, 0.1667, 0.5457], ["Si", 0.1667, 0.5, 0.5031], ["Si", 0.3333, 0.8333, 0.5031], ["Si", 0.1667, 1.0, 0.5031], ["Si", 0.3333, 0.3333, 0.5031], ["Si", 0.5, 0.6667, 0.5031], ["Si", 0.5, 0.1667, 0.5031], ["Si", 0.6667, 0.5, 0.5031], ["Si", 0.8333, 0.8333, 0.5031], ["Si", 0.6667, 1.0, 0.5031], ["Si", 0.8333, 0.3333, 0.5031], ["Si", 0.0, 0.6667, 0.5031], ["Si", 0.0, 0.1667, 0.5031], ["C", 0.1667, 0.6667, 0.489], ["C", 0.3333, 0.0, 0.489], ["C", 0.1667, 0.1667, 0.489], ["C", 0.3333, 0.5, 0.489], ["C", 0.5, 0.8333, 0.489], ["C", 0.5, 0.3333, 0.489], ["C", 0.6667, 0.6667, 0.489], ["C", 0.8333, 0.0, 0.489], ["C", 0.6667, 0.1667, 0.489], ["C", 0.8333, 0.5, 0.489], ["C", 0.0, 0.8333, 0.489], ["C", 0.0, 0.3333, 0.489], ["Si", 0.1667, 0.6667, 0.4465], ["Si", 0.3333, 0.0, 0.4465], ["Si", 0.1667, 0.1667, 0.4465], ["Si", 0.3333, 0.5, 0.4465], ["Si", 0.5, 0.8333, 0.4465], ["Si", 0.5, 0.3333, 0.4465], ["Si", 0.6667, 0.6667, 0.4465], ["Si", 0.8333, 0.0, 0.4465], ["Si", 0.6667, 0.1667, 0.4465], ["Si", 0.8333, 0.5, 0.4465], ["Si", 0.0, 0.8333, 0.4465], ["Si", 0.0, 0.3333, 0.4465], ["C", 1.0, 0.5, 0.4325], ["C", 0.1667, 0.8333, 0.4325], ["C", 0.0, 0.0, 0.4325], ["C", 0.1667, 0.3333, 0.4325], ["C", 0.3333, 0.6667, 0.4325], ["C", 0.3333, 0.1667, 0.4325], ["C", 0.5, 0.5, 0.4325], ["C", 0.6667, 0.8333, 0.4325], ["C", 0.5, 1.0, 0.4325], ["C", 0.6667, 0.3333, 0.4325], ["C", 0.8333, 0.6667, 0.4325], ["C", 0.8333, 0.1667, 0.4325], ["Si", 1.0, 0.5, 0.3899], ["Si", 0.1667, 0.8333, 0.3899], ["Si", 0.0, 0.0, 0.3899], ["Si", 0.1667, 0.3333, 0.3899], ["Si", 0.3333, 0.6667, 0.3899], ["Si", 0.3333, 0.1667, 0.3899], ["Si", 0.5, 0.5, 0.3899], ["Si", 0.6667, 0.8333, 0.3899], ["Si", 0.5, 1.0, 0.3899], ["Si", 0.6667, 0.3333, 0.3899], ["Si", 0.8333, 0.6667, 0.3899], ["Si", 0.8333, 0.1667, 0.3899], ["C", 0.1667, 0.6667, 0.3757], ["C", 0.3333, 0.0, 0.3757], ["C", 0.1667, 0.1667, 0.3757], ["C", 0.3333, 0.5, 0.3757], ["C", 0.5, 0.8333, 0.3757], ["C", 0.5, 0.3333, 0.3757], ["C", 0.6667, 0.6667, 0.3757], ["C", 0.8333, 0.0, 0.3757], ["C", 0.6667, 0.1667, 0.3757], ["C", 0.8333, 0.5, 0.3757], ["C", 0.0, 0.8333, 0.3757], ["C", 0.0, 0.3333, 0.3757], ["H", 0.1667, 0.6667, 0.3516], ["H", 0.3333, 0.0, 0.3516], ["H", 0.1667, 0.1667, 0.3516], ["H", 0.3333, 0.5, 0.3516], ["H", 0.5, 0.8333, 0.3516], ["H", 0.5, 0.3333, 0.3516], ["H", 0.6667, 0.6667, 0.3516], ["H", 0.8333, 0.0, 0.3516], ["H", 0.6667, 0.1667, 0.3516], ["H", 0.8333, 0.5, 0.3516], ["H", 0.0, 0.8333, 0.3516], ["H", 0.0, 0.3333, 0.3516], ["Si", 0.9991, 0.497, 0.9983], ["Si", 0.1697, 0.8315, 0.0008], ["Si", 0.0035, 0.9945, 0.0014], ["Si", 0.1666, 0.3274, 0.0003], ["Si", 0.3355, 0.6665, 0.0007], ["Si", 0.3362, 0.1665, 0.9987], ["Si", 0.5018, 0.4998, 0.9989], ["Si", 0.6696, 0.8362, 0.0008], ["Si", 0.5028, 0.9982, 0.0009], ["Si", 0.6667, 0.3294, 0.9996], ["Si", 0.8377, 0.6684, 0.9989], ["Si", 0.8369, 0.1672, 0.999], ["C", 0.1674, 0.663, 0.0136], ["C", 0.3368, 0.0015, 0.0136], ["C", 0.1701, 0.1641, 0.0141], ["C", 0.334, 0.4977, 0.0129], ["C", 0.5009, 0.8317, 0.0153], ["C", 0.5005, 0.333, 0.0133], ["C", 0.6683, 0.6665, 0.0128], ["C", 0.838, 0.0006, 0.0138], ["C", 0.6695, 0.1647, 0.0141], ["C", 0.8336, 0.4985, 0.0129], ["C", 0.0022, 0.8303, 0.0156], ["C", 0.0028, 0.3335, 0.0138], ["Si", 0.1663, 0.6654, 0.0563], ["Si", 0.334, 0.0009, 0.0564], ["Si", 0.1677, 0.166, 0.0566], ["Si", 0.3332, 0.4996, 0.0562], ["Si", 0.4999, 0.833, 0.0571], ["Si", 0.4997, 0.3331, 0.0561], ["Si", 0.667, 0.6664, 0.056], ["Si", 0.8341, 0.0002, 0.0564], ["Si", 0.6675, 0.1663, 0.0564], ["Si", 0.8335, 0.4998, 0.0558], ["Si", 1.0, 0.8324, 0.057], ["Si", 0.0004, 0.3336, 0.0562], ["C", 0.1667, 0.5, 0.0707], ["C", 0.3333, 0.8333, 0.0707], ["C", 0.1667, 1.0, 0.0707], ["C", 0.3333, 0.3333, 0.0707], ["C", 0.5, 0.6667, 0.0707], ["C", 0.5, 0.1667, 0.0707], ["C", 0.6667, 0.5, 0.0707], ["C", 0.8333, 0.8333, 0.0707], ["C", 0.6667, 1.0, 0.0707], ["C", 0.8333, 0.3333, 0.0707], ["C", 0.0, 0.6667, 0.0707], ["C", 0.0, 0.1667, 0.0707], ["Si", 0.1667, 0.5, 0.1133], ["Si", 0.3333, 0.8333, 0.1133], ["Si", 0.1667, 1.0, 0.1133], ["Si", 0.3333, 0.3333, 0.1133], ["Si", 0.5, 0.6667, 0.1133], ["Si", 0.5, 0.1667, 0.1133], ["Si", 0.6667, 0.5, 0.1133], ["Si", 0.8333, 0.8333, 0.1133], ["Si", 0.6667, 1.0, 0.1133], ["Si", 0.8333, 0.3333, 0.1133], ["Si", 0.0, 0.6667, 0.1133], ["Si", 0.0, 0.1667, 0.1133], ["C", 0.1667, 0.6667, 0.1275], ["C", 0.3333, 0.0, 0.1275], ["C", 0.1667, 0.1667, 0.1275], ["C", 0.3333, 0.5, 0.1275], ["C", 0.5, 0.8333, 0.1275], ["C", 0.5, 0.3333, 0.1275], ["C", 0.6667, 0.6667, 0.1275], ["C", 0.8333, 0.0, 0.1275], ["C", 0.6667, 0.1667, 0.1275], ["C", 0.8333, 0.5, 0.1275], ["C", 0.0, 0.8333, 0.1275], ["C", 0.0, 0.3333, 0.1275], ["Si", 0.1667, 0.6667, 0.1699], ["Si", 0.3333, 0.0, 0.1699], ["Si", 0.1667, 0.1667, 0.1699], ["Si", 0.3333, 0.5, 0.1699], ["Si", 0.5, 0.8333, 0.1699], ["Si", 0.5, 0.3333, 0.1699], ["Si", 0.6667, 0.6667, 0.1699], ["Si", 0.8333, 0.0, 0.1699], ["Si", 0.6667, 0.1667, 0.1699], ["Si", 0.8333, 0.5, 0.1699], ["Si", 0.0, 0.8333, 0.1699], ["Si", 0.0, 0.3333, 0.1699], ["C", 1.0, 0.5, 0.1839], ["C", 0.1667, 0.8333, 0.1839], ["C", 0.0, 0.0, 0.1839], ["C", 0.1667, 0.3333, 0.1839], ["C", 0.3333, 0.6667, 0.1839], ["C", 0.3333, 0.1667, 0.1839], ["C", 0.5, 0.5, 0.1839], ["C", 0.6667, 0.8333, 0.1839], ["C", 0.5, 1.0, 0.1839], ["C", 0.6667, 0.3333, 0.1839], ["C", 0.8333, 0.6667, 0.1839], ["C", 0.8333, 0.1667, 0.1839], ["Si", 1.0, 0.5, 0.2265], ["Si", 0.1667, 0.8333, 0.2265], ["Si", 0.0, 0.0, 0.2265], ["Si", 0.1667, 0.3333, 0.2265], ["Si", 0.3333, 0.6667, 0.2265], ["Si", 0.3333, 0.1667, 0.2265], ["Si", 0.5, 0.5, 0.2265], ["Si", 0.6667, 0.8333, 0.2265], ["Si", 0.5, 1.0, 0.2265], ["Si", 0.6667, 0.3333, 0.2265], ["Si", 0.8333, 0.6667, 0.2265], ["Si", 0.8333, 0.1667, 0.2265], ["C", 0.1667, 0.6667, 0.2407], ["C", 0.3333, 0.0, 0.2407], ["C", 0.1667, 0.1667, 0.2407], ["C", 0.3333, 0.5, 0.2407], ["C", 0.5, 0.8333, 0.2407], ["C", 0.5, 0.3333, 0.2407], ["C", 0.6667, 0.6667, 0.2407], ["C", 0.8333, 0.0, 0.2407], ["C", 0.6667, 0.1667, 0.2407], ["C", 0.8333, 0.5, 0.2407], ["C", 0.0, 0.8333, 0.2407], ["C", 0.0, 0.3333, 0.2407], ["H", 0.1667, 0.6667, 0.2648], ["H", 0.3333, 0.0, 0.2648], ["H", 0.1667, 0.1667, 0.2648], ["H", 0.3333, 0.5, 0.2648], ["H", 0.5, 0.8333, 0.2648], ["H", 0.5, 0.3333, 0.2648], ["H", 0.6667, 0.6667, 0.2648], ["H", 0.8333, 0.0, 0.2648], ["H", 0.6667, 0.1667, 0.2648], ["H", 0.8333, 0.5, 0.2648], ["H", 0.0, 0.8333, 0.2648], ["H", 0.0, 0.3333, 0.2648], ["O", 0.0304, 0.1884, 0.7001], ["O", 0.5315, 0.1125, 0.912], ["Ta", 0.3414, 0.0119, 0.6775], ["O", 0.5604, 0.2566, 0.8624], ["Ta", 0.7005, 0.4445, 0.8695], ["O", 0.3511, 0.3925, 0.7023], ["O", 0.9825, 0.9999, 0.7938], ["Al", 0.511, 0.961, 0.8066], ["O", 0.6669, 0.3709, 0.6552], ["O", 0.671, 0.1525, 0.7952], ["Ta", 0.4995, 0.5134, 0.9191], ["O", 0.8827, 0.368, 0.7592], ["O", 0.5645, 0.7109, 0.9178], ["O", 0.1512, 0.3595, 0.6544], ["Ta", 0.1862, 0.02, 0.8063], ["O", 0.7967, 0.9116, 0.6983], ["O", 0.3397, 0.7673, 0.8157], ["O", 0.8276, 0.5931, 0.7718], ["O", 0.7573, 0.0674, 0.8942], ["Al", 0.0316, 0.5179, 0.7365], ["Al", 0.4226, 0.0745, 0.7653], ["O", 0.0507, 0.4118, 0.9118], ["O", 0.1333, 0.9781, 0.8481], ["O", 0.0324, 0.157, 0.918], ["Ta", 0.7481, 0.7871, 0.8549], ["O", 0.8868, 0.8807, 0.8887], ["Al", 0.0256, 0.1532, 0.8255], ["O", 0.4939, 0.4969, 0.9616], ["O", 0.4063, 0.6832, 0.7136], ["Ta", 0.9936, 0.0059, 0.6939], ["O", 0.168, 0.8286, 0.9649], ["O", 0.327, 0.6543, 0.6535], ["O", 0.4196, 0.8263, 0.9019], ["O", 0.5597, 0.7597, 0.8565], ["Ta", 0.8354, 0.3191, 0.8109], ["O", 0.1156, 0.4739, 0.7039], ["Al", 0.9682, 0.5165, 0.9232], ["O", 0.2524, 0.5537, 0.8642], ["O", 0.8326, 0.1505, 0.6549], ["Ta", 0.3688, 0.7515, 0.8619], ["O", 0.4795, 0.492, 0.6527], ["O", 0.5578, 0.374, 0.9131], ["O", 0.6624, 0.8528, 0.9644], ["Ta", 0.6292, 0.1202, 0.8768], ["O", 0.0245, 0.9846, 0.9646], ["Al", 0.5144, 0.2255, 0.9379], ["O", 0.3477, 0.1807, 0.652], ["Ta", 0.1691, 0.6764, 0.7902], ["O", 0.6269, 0.885, 0.8007], ["Ta", 0.0691, 0.8399, 0.8805], ["O", 0.1122, 0.7133, 0.7488], ["Al", 0.9811, 0.3073, 0.679], ["O", 0.7735, 0.7407, 0.8141], ["O", 0.3862, 0.0514, 0.8049], ["O", 0.8308, 0.2713, 0.7042], ["Ta", 0.3016, 0.5328, 0.6872], ["O", 0.7529, 0.4617, 0.8264], ["O", 0.4409, 0.9137, 0.7642], ["Al", 0.8864, 0.6468, 0.8133], ["O", 0.5155, 0.9762, 0.8482], ["O", 0.85, 0.1783, 0.9627], ["Ta", 0.781, 0.8979, 0.7811], ["O", 0.6423, 0.8492, 0.6517], ["O", 0.3118, 0.4069, 0.9058], ["O", 0.8581, 0.9944, 0.844], ["O", 0.0125, 0.6966, 0.9148], ["O", 0.2075, 0.199, 0.8133], ["Al", 0.452, 0.8572, 0.7271], ["Al", 0.8425, 0.5102, 0.6736], ["O", 0.8008, 0.0521, 0.7554], ["O", 0.5768, 0.2018, 0.7469], ["O", 0.2384, 0.0202, 0.7593], ["O", 0.0015, 0.9992, 0.6521], ["O", 0.3359, 0.1718, 0.959], ["O", 0.1356, 0.9712, 0.9157], ["O", 0.6068, 0.9982, 0.7098], ["Al", 0.1523, 0.1228, 0.9402], ["O", 0.353, 0.6815, 0.9628], ["Al", 0.9225, 0.0715, 0.885], ["O", 0.1912, 0.8658, 0.6521], ["Al", 0.7028, 0.9838, 0.6785], ["O", 0.1692, 0.5381, 0.766], ["O", 0.9088, 0.5581, 0.7112], ["Al", 0.0236, 0.8203, 0.9454], ["O", 0.65, 0.3117, 0.9638], ["O", 0.9932, 0.4826, 0.9613], ["O", 0.635, 0.5806, 0.8776], ["O", 0.9595, 0.4582, 0.6543], ["Al", 0.1614, 0.3885, 0.8846], ["Al", 0.0049, 0.2802, 0.9415], ["O", 0.1791, 0.0096, 0.7003], ["O", 0.4891, 0.0059, 0.6528], ["Ta", 0.8022, 0.6475, 0.7354], ["Ta", 0.496, 0.367, 0.6838], ["O", 0.4992, 0.9838, 0.9639], ["O", 0.7079, 0.7464, 0.752], ["O", 0.3134, 0.8858, 0.7113], ["O", 0.9697, 0.2618, 0.8072], ["O", 0.0009, 0.5417, 0.811], ["O", 0.8996, 0.6936, 0.8559], ["O", 0.467, 0.1912, 0.6988], ["O", 0.9655, 0.8376, 0.7265], ["O", 0.858, 0.6891, 0.9627], ["Ta", 0.7435, 0.1875, 0.7409], ["Ta", 0.5017, 0.8302, 0.9407], ["O", 0.0621, 0.2284, 0.8633], ["O", 0.8539, 0.6595, 0.6541], ["O", 0.8205, 0.4322, 0.8978], ["O", 0.1555, 0.2983, 0.9633], ["O", 0.7947, 0.2587, 0.8509], ["Al", 0.1537, 0.8826, 0.7317], ["O", 0.6492, 0.5073, 0.7074], ["O", 0.0719, 0.7981, 0.8017], ["O", 0.2079, 0.7916, 0.8678]]}, "definitions": "The barrier for holes is the channel's valence edge less the insulator's, and that for electrons is the insulator's conduction edge less the channel's. By our own rule, the glass's valence edge passes over one filled level for every 20 anions, which in oxides usually puts it 0.2 to 0.7 eV under the highest, and with nitrogen can put it further. Its conduction edge passes over up to as many empty levels that are spread over fewer than ten atoms.", "run_times": ["r²SCAN and HSE06 on the channel's crystal (8 atoms): 8 s on 16 vCPUs (Intel Xeon).", "melt, quench and vibrations of the glass with PET-MAD, 6 runs (108 atoms): 1,697 to 1,790 s each on 4 vCPUs (AMD EPYC).", "r²SCAN relaxation of the glass in the DFT code, 6 runs (108 atoms): 125 to 575 s each on 16 vCPUs (AMD EPYC).", "levels of the glass in the DFT code, once with HSE06 and twice with dielectric-dependent PBE0, 6 runs (108 atoms): 189 to 618 s each on 16 vCPUs (AMD EPYC, Intel Xeon).", "melt and quench of the insulator on the channel with PET-MAD, 10 runs (282 atoms): 605 to 2,704 s each on 16 vCPUs (AMD EPYC, Intel Xeon).", "r²SCAN relaxation of the stack in the DFT code, 10 runs (378 atoms): 206 to 705 s each on 16 vCPUs (AMD EPYC, Intel Xeon)."]}